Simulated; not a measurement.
{"formula": "Sr2Si2Se5", "space_group": "P2_1/c", "property": "point defect", "of": {"defect": "interstitial H"}, "method": {"name": "DD-RSH-CAM supercell at one k-point, with the atoms held where r²SCAN+rVV10 left them after a search in PBEsol, and corrected for its size", "program": "VASP 6.6.1, with our DFT code for the band gap and the permittivities, and pydefect 0.10.1 for the correction", "known_error": "Hydrogen's levels were 0.13 eV from measured ones on average in eight semiconductors."}, "notes": ["Charges from +1 to −1 were calculated, in a supercell of 72 atoms whose images lie 12.0 Å apart. There, at one mean-value k-point, away from Γ, VASP relaxed 13 defect structures with PBEsol, and then, with r²SCAN+rVV10, the best at each charge that the defect held. A relaxation stops, often at its first step in the second functional, once it is predicted to gain under 4 meV more in the first or 8 meV in the second, and that gain is counted. One that runs out of steps may have up to 50 meV left. The size correction (after Kumagai and Oba) uses a static permittivity of 10.3 to 12.6 by axis.", "Only its likeliest places were calculated, so a lower one may have been missed. Only the nearest neighbours are listed, so longer bonds may be left out.", "The remaining notes are on the crystal's structure and ground state.", "The gap in r²SCAN+rVV10 is typically 20 to 30% too narrow, by our tests."], "caution": "Some of these results are doubtful; see the notes after them.", "values": {"host_band_gap_eV": 3.26, "stable_charges": null, "transition_levels": [{"charges": "+1/-1", "above_valence_band_eV": null, "below_conduction_band_eV": null}]}, "structure": {"cell": {"a": 8.367, "b": 12.18, "c": 12.033, "beta": 130.97}, "sites": [["Sr", "4e", 0.0165, 0.1614, 0.4681], ["Sr", "4e", 0.4546, 0.6987, 0.521], ["Si", "4e", 0.161, 0.0507, 0.1583], ["Si", "4e", 0.49, 0.0174, 0.6911], ["Se", "4e", 0.0735, 0.2001, 0.2193], ["Se", "4e", 0.0937, 0.0845, 0.9386], ["Se", "4e", 0.2602, 0.5557, 0.9646], ["Se", "4e", 0.3311, 0.5086, 0.2872], ["Se", "4e", 0.4732, 0.7055, 0.7935]], "relaxed_in": "r²SCAN+rVV10", "starting_structure": "a guess, made by putting other elements into another crystal's structure, and relaxing or resizing it with learned potentials"}, "ground_state": {"method": "r²SCAN+rVV10", "program": "our DFT code", "energy_above_hull_meV_per_atom": 0, "magnetic_order": "none"}, "notes_on_the_results": {"notes": ["VASP then ran DD-RSH-CAM on two of the defect's structures and on the perfect cell, with the atoms held. Those are the states that were stable in r²SCAN or might become so, and the hybrid hasn't tested any other charge. The valence-band top is the perfect cell's highest level, moved by r²SCAN's step from its k-point to the true top, and the gap of 3.3 eV is DD-RSH-CAM's by our DFT code. DD-RSH-CAM's share of exact exchange falls from 100% at short range to 16% at long range, which is the inverse of the crystal's electronic permittivity, and is half way between at 0.4 Å.", "As the Fermi level rises through the gap, the defect's charge seems to go from +1 to −1. (+1/−1) isn't settled: at a charge of 0, its electron might trap itself in so polar a crystal, and no distortion that would trap it was calculated. Whatever that state's energy, the charges +1 and −1 cross 1.77 eV above the valence-band top and 1.49 eV below the conduction-band bottom, so the donor level is at least that deep. The charge of −1 may not be stable at all, since the state at a charge of 0 may lie lower.", "Counting from the valence-band top, the study from r²SCAN+rVV10's energies, in HSE06's gap of 2.8 eV, has (+1/−1) unsettled at 1.40 eV.", "At a charge of +1, it has 1 Se at 1.51 Å. At a charge of −1, it has 1 Si at 1.53 Å."]}, "run_times": {"this_property": ["Our DFT code, r²SCAN DFPT permittivity and Born charges with their ground state (36 atoms, 24 k-points, further k-points of its own for the field's response): 3.1 min on 16 vCPUs (Intel Xeon).", "Our DFT code, RPA@r²SCAN dielectric matrix at one q-point with its ground state (36 atoms, 1 k-point, 3,862 empty bands, 100 eV screening cutoff): 6.3 min on 16 vCPUs (Intel Xeon).", "Our DFT code, DD-RSH-CAM single point (36 atoms, 8 k-points): 5.1 min on 32 vCPUs (Intel Xeon).", "Our DFT code, DD-RSH-CAM's screened stand-in single point with band energies (36 atoms, 8 k-points, bands at 6 k-points): 10 min on 32 vCPUs (Intel Xeon).", "Our DFT code, r²SCAN single point (36 atoms, 12 k-points): 27 s on 4 vCPUs (AMD EPYC).", "Our DFT code, r²SCAN single point (36 atoms, 54 k-points): 24 s on 16 vCPUs (AMD EPYC).", "Our DFT code, r²SCAN single point with band energies, 4 runs (36 atoms): from 17 s (12 k-points, bands at 15 k-points) to 50 s (12 k-points, bands at 55 k-points) on 16 vCPUs, summing to 2.3 min.", "Our DFT code, HSE06 single point with band energies (36 atoms, 8 k-points, bands at 6 k-points): 12 min on 32 vCPUs (Intel Xeon).", "Our DFT code, r²SCAN DFPT Γ-point phonons, permittivity and Born charges with their ground state (36 atoms, 24 k-points, further k-points of its own for the field's response): 7.5 min on 16 vCPUs (Intel Xeon).", "pydefect, finite-size charge corrections, 42 runs: 2 to 4 s each on 4 vCPUs, summing to 1.7 min.", "Its runs, timed or not, include those on the perfect crystal, and the semilocal search for the defect's structures."]}}